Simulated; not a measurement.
{"formula": "CsScCl3", "space_group": "P6_3/mmc", "property": "surface energy and work function", "of": {"face": "(1 0 -1 0)", "termination": "CsCl, with 2 Cl at 1.06 Å beneath it as cut"}, "method": {"name": "r²SCAN+rVV10 on a slab", "program": "dft", "known_error": "In our r²SCAN tests, work functions were 0.2 eV too low on average and up to 0.7 (37 faces of 16 crystals), and five elements' mean surface energies within 21% of measurement; compounds' are untested."}, "notes": ["The surface stress is rough: in our test on one face of a metal, it went from 0.8 to 1.9 N/m with the mesh and the thickness.", "The cut breaks 18.4 Cs–Cl (3.65 to 3.68 Å) bonds per nm², for the two new faces together.", "The slab is bare and stoichiometric. A learned potential (PET-OMat) chose its cut and starting positions, from which r²SCAN+rVV10 relaxed it. A reconstruction may have been missed, and no other thickness was tried.", "The remaining notes are on the crystal's structure and ground state.", "Without a U, r²SCAN+rVV10 can turn an insulating oxide or halide with moments into a metal.", "r²SCAN+rVV10 can give a metal moments that are too large, or that the real one lacks, and can choose the wrong order."], "caution": "Some of these results are doubtful; see the notes after them.", "values": {"surface_energy_J_per_m2": 0.21, "work_function_eV": 1.31, "tensile_surface_stress_averaged_over_directions_N_per_m": 0.0, "outer_atoms_move_out_from_slab_middle_A": {"Cl": 0.03, "Cs": -0.23}}, "structure": {"cell": {"a": 7.368, "c": 5.904}, "sites": [["Cs", "2c", "1/3", "2/3", 0.25], ["Sc", "2a", 0, 0, 0], ["Cl", "6h", 0.8345, 0.669, 0.25]], "relaxed_in": "r²SCAN+rVV10", "starting_structure": "a measured one from the Crystallography Open Database", "slab": {"atoms": 20, "thickness_A": 12.8, "surface_cell": {"a": 5.9, "b": 7.37, "gamma": 90.0}}}, "ground_state": {"method": "r²SCAN+rVV10", "program": "dft", "energy_above_hull_meV_per_atom": 4, "magnetic_order": "ferromagnetic", "kind_of_order_is_decided_in_this_method": false}, "notes_on_the_results": {"notes": ["The slab loses the crystal's weak moments, of up to 0.12 μB, so its energy is counted from the crystal without them. A run can lose moments even where they would lower its energy, so a slab with moments may be lower.", "The atoms of so soft a crystal can stay where the learned potential left them, with forces under the limit, so the outer atoms' moves are unsure."]}, "run_times": {"this_property": ["The learned potential PET-OMat, first guess at the structure, which DFT may not use (10 atoms): 7 s on 4 vCPUs (AMD EPYC).", "The learned potential PET-OMat, screening and relaxations of candidate slabs, 3 runs (at most 96 atoms): from 58 s (1 face) to 3.2 min (12 faces) on 16 vCPUs (AMD EPYC), summing to 5.2 min.", "r²SCAN+rVV10 relaxation in a fixed cell, 3 runs (spin-polarised, cell with vacuum): from 32 s (20 atoms, 35 k-points, 4 steps) to 2.6 min (50 atoms, 14 k-points, 5 steps) on 16 vCPUs (AMD EPYC), summing to 4.2 min.", "r²SCAN+rVV10 single point, 11 runs: from 21 s (10 atoms, 880 k-points) to 2.1 min (50 atoms, 30 k-points, spin-polarised, cell with vacuum) on 16 vCPUs (AMD EPYC), summing to 9.3 min.", "Together these used 5.0 vCPU-hours.", "These runs were for 3 cuts of its faces together."]}}